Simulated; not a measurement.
{"formula": "Li5AlO4", "space_group": "Pbca", "property": "band gap under pressure", "method": {"name": "r²SCAN, from cells of slightly less and more volume with the shape and atoms relaxed, at 0 K", "program": "dft", "known_error": "In our tests of r²SCAN on nine mostly stiff crystals without moments, the gap's dE/d ln V was on average 1.0 eV from the measured one and its dE/dP 7 meV per GPa, though a soft crystal's error per GPa can be many times that."}, "notes": ["The remaining notes are on the crystal's structure and ground state.", "The gap in r²SCAN is typically 20 to 30% too narrow, by our tests."], "structure": {"cell": {"a": 8.909, "b": 9.066, "c": 9.032}, "sites": [["Li", "8c", 0.0992, 0.1445, 0.1269], ["Li", "8c", 0.1026, 0.6589, 0.8816], ["Li", "8c", 0.1315, 0.621, 0.1466], ["Li", "8c", 0.1384, 0.1018, 0.3856], ["Li", "8c", 0.1669, 0.6196, 0.6058], ["Al", "8c", 0.1162, 0.123, 0.8559], ["O", "8c", 0.0005, 0.2425, 0.9632], ["O", "8c", 0.0061, 0.5104, 0.7474], ["O", "8c", 0.2321, 0.243, 0.7519], ["O", "8c", 0.2387, 0.038, 0.9855]], "relaxed_in": "r²SCAN", "starting_structure": "a calculated one from the Materials Project"}, "values": {"gap_slope_with_pressure_meV_per_GPa": 63.5, "gap_slope_with_log_volume_eV": -5.63, "least_direct_gap_slope_with_log_volume_eV": -5.75, "hydrostatic_bulk_modulus_GPa": 88.7}, "ground_state": {"method": "r²SCAN", "program": "dft", "energy_above_hull_meV_per_atom": 0, "band_gap_eV": 5.62, "magnetic_order": "none"}, "notes_on_the_results": {"notes": ["With 2% less and more volume (steps of 0.02 in ln V), and the shape and atoms relaxed, the pressure changes by +1.85 and −1.70 GPa, which is a bulk modulus of 88.7 GPa. Each 1% of volume changes a by 0.31%, b by 0.34% and c by 0.35%.", "The r²SCAN gap changes by +112 meV when squeezed and by −113 meV when stretched, so dE/d ln V is −5.63 eV and dE/dP is 63.5 meV per GPa.", "The least direct gap changes by +115 meV when squeezed and by −115 meV when stretched, so its dE/d ln V is −5.75 eV and its dE/dP is 64.8 meV per GPa."]}, "run_times": {"this_property": ["r²SCAN relaxation in a fixed cell, 6 runs (80 atoms, 54 k-points): from 18 s (2 steps) to 69 s (4 steps) on 16 vCPUs, summing to 4.3 min.", "r²SCAN single point with band energies, 3 runs (80 atoms, 3×3×3 k-mesh, bands at 40 k-points): 43 to 77 s each on 16 vCPUs, summing to 2.9 min.", "Together these used 1.9 vCPU-hours."]}}